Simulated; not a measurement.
{"formula": "LaAgSn2", "space_group": "Cmcm", "property": "orbital make-up of the electronic states", "method": {"name": "r²SCAN, with Löwdin's projections of the states", "program": "our DFT code", "known_error": "In our tests on 61 crystals, our DFT code and VASP agreed within 0.05 eV on a centre and 1 point on a share nine times in ten, but another choice of orbitals often changes a share by 10 to 60% of itself, and typically moves a centre by 0.1 eV, or by 0.3 for an early metal's d and 0.7 for a metal's p."}, "notes": ["Our DFT code projects the states on free atoms' orbitals, made orthogonal by Löwdin's method, and our own script averages over energy, so counts and shares are approximate.", "A shell's centre is the mean energy of the middle 80% of its filled states, over all its element's atoms, and its marks are the means around their 10% and 90% points. Its count includes its share of the bonds, so a formally empty shell has one too.", "Energies are from the Fermi level, and states are counted down to −12 eV, or −17 for La 5d, Sn 5s and Sn 5p. A shell may have gaps between its marks, so its centre is a mean and needn't be a level. Weight in a distant band can pull a mark far out, and the centre too.", "Densities of states are of both spins, and are converged to about 5%, except beside narrow peaks and in dips. Those at the Fermi level are averaged over about 0.1 eV, so beside a steep edge they take in its tail.", "The rest of the states lies in shells that aren't named, such as most elements' outer s, or in no orbital, as between the atoms. Most metals' empty p shells aren't projected on, so their neighbours' counts and shares take in part of that weight.", "The d shell of La is wide enough to take in part of the neighbours' states, so its weight in the filled states and at the Fermi level can be too high.", "The f shell of La is empty in the free atom, so its count is mixed in from other states, and its weight in the filled states and at the Fermi level depends much on the projection.", "These states are calculated without spin–orbit coupling, which would split Sn 5p."], "values": {"filled_shells": {"La 5d": {"electrons_per_atom": 2.1, "centre_eV": -2.16, "lower_mark_eV": -6.9, "upper_mark_eV": -0.4}, "La 4f": {"electrons_per_atom": 0.1, "centre_eV": -1.49, "lower_mark_eV": -4.9, "upper_mark_eV": -0.2}, "Ag 4d": {"electrons_per_atom": 9.7, "centre_eV": -5.66, "lower_mark_eV": -6.4, "upper_mark_eV": -4.6}, "Sn 5s": {"electrons_per_atom": 1.4, "centre_eV": -7.72, "lower_mark_eV": -9.8, "upper_mark_eV": -2.8}, "Sn 5p": {"electrons_per_atom": 2.9, "centre_eV": -2.97, "lower_mark_eV": -6.8, "upper_mark_eV": -0.9}}, "states_at_the_fermi_level_per_eV_per_atom": 0.33, "mean_states_per_eV_per_atom_in_ranges_from_the_fermi_level": {"−1.5 to 0 eV": 0.44, "−0.3 to 0 eV": 0.34, "0 to 0.3 eV": 0.31, "0 to 1.5 eV": 1.31}, "shares_at_the_fermi_level_percent": {"La 5d": 42, "Sn 5p": 34, "Sn 5s": 8, "La 4f": 7, "Ag 4d": 3, "the rest": 6}, "states_at_the_fermi_level_per_eV_per_atom_of_its_element": {"La 5d": 0.56, "La 4f": 0.098, "Ag 4d": 0.045, "Sn 5s": 0.056, "Sn 5p": 0.22}}, "structure": {"cell": {"a": 4.532, "b": 19.639, "c": 4.802}, "sites": [["La", "4c", 0, 0.1025, 0.25], ["Ag", "4c", 0, 0.3292, 0.25], ["Sn", "4c", 0, 0.4635, 0.25], ["Sn", "4c", 0, 0.7467, 0.25]], "relaxed_in": "r²SCAN", "starting_structure": "a calculated one from the Alexandria database"}, "ground_state": {"method": "r²SCAN", "program": "our DFT code", "energy_above_hull_meV_per_atom": 51, "magnetic_order": "none"}, "notes_on_the_results": {"notes": ["Within 1.5 eV of the Fermi level the density of states, per eV and atom and averaged over about 0.1 eV, is highest (8.50) at the upper end of that range. Within 1.5 eV of the Fermi level it is lowest (0.29) at +0.10 eV."]}, "run_times": {"this_property": ["Our DFT code, r²SCAN single point with density of states (8 atoms, 8×8×8 k-mesh, 3,150-point k-mesh for the density of states): 79 s on 16 vCPUs (Intel Xeon)."]}}